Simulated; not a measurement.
{"series": "HN(CH3)2*, on the clean faces of conductors", "what_changes": "the face", "about": "These values are gathered from the members' own records, and the series may have further members that aren't given here. A pair of members is compared in the methods that have both. The methods disagree on it if two put it in opposite orders, each by more than any stated margin, and it's otherwise too close to tell if one is within that margin. Signs are counted likewise. A percentage is null where the mean size is within the margin. Agreement between methods doesn't show that they're right.", "quantities": [{"quantity": "the energy of HN(CH3)2(g) → HN(CH3)2*, in eV", "methods_and_checks": ["Plane-wave PAW DFT. rev-vdW-DF2 made the structures and vibrations, from starts that learned potentials proposed, and r²SCAN+rVV10, optB88-vdW and RPBE are single points on those structures. optB88-vdW is close kin to rev-vdW-DF2, so their agreement shows little, and RPBE has no dispersion, so it binds large fragments too weakly. A star marks what is adsorbed. Each fragment is alone in its cell on a clean face, where a film that grows is crowded and rough. Energies are electronic, with no zero-point energy unless they say so. Against 9 binding energies of H, O and small molecules on Ru, Rh and Ir, derived from measurements, the mean absolute error was 0.33 eV (29% of the mean size) in rev-vdW-DF2, 0.49 (43%) in r²SCAN+rVV10, 0.33 (29%) in optB88-vdW and 0.29 (25%) in RPBE. In rev-vdW-DF2, all of them were too strong. RPBE's error is mostly that of NH₃ and two alkanes, which it binds too weakly or not at all. In rev-vdW-DF2, 7 differences between them of over 0.2 eV (0.61 on average) were 25% off, and 100% had the right sign. So rev-vdW-DF2 missed our pass mark (0.2 eV and 25%, with differences under 50% off and 85% right in sign). Trends between faces are barely tested. No measured case had a halogen, a precursor or a large ligand, or was on Mo or a compound."], "members": [{"member": "Al₃Sc(111)", "rev-vdW-DF2": -1.15, "r²SCAN+rVV10": -1.22, "optB88-vdW": -1.2, "RPBE": -0.49}, {"member": "Al₃Ti(110)", "rev-vdW-DF2": -1.14, "r²SCAN+rVV10": -1.23, "optB88-vdW": -1.17, "RPBE": -0.51}, {"member": "C49-TiSi₂(021)", "rev-vdW-DF2": -1.13, "r²SCAN+rVV10": -1.24, "optB88-vdW": -1.15, "RPBE": -0.46}, {"member": "C54-TiSi₂(111)", "rev-vdW-DF2": -0.97, "r²SCAN+rVV10": -1.03, "optB88-vdW": -1.0, "RPBE": -0.35}, {"member": "C54-TiSi₂(131)", "rev-vdW-DF2": -1.69, "r²SCAN+rVV10": -1.8, "optB88-vdW": -1.75, "RPBE": -0.93}, {"member": "Co(0001)", "rev-vdW-DF2": -1.1, "r²SCAN+rVV10": -1.24, "optB88-vdW": -1.15, "RPBE": -0.21}, {"member": "CoAl(110)", "rev-vdW-DF2": -1.09, "r²SCAN+rVV10": -1.29, "optB88-vdW": -1.1, "RPBE": -0.27}, {"member": "CoSi(100)", "rev-vdW-DF2": -1.48, "r²SCAN+rVV10": -1.64, "optB88-vdW": -1.51, "RPBE": -0.66}, {"member": "CoSi₂(110)", "rev-vdW-DF2": -1.25, "r²SCAN+rVV10": -1.38, "optB88-vdW": -1.3, "RPBE": -0.51}, {"member": "CoSi₂(111)", "rev-vdW-DF2": -1.24, "r²SCAN+rVV10": -1.45, "optB88-vdW": -1.25, "RPBE": -0.47}, {"member": "Cu(111)", "rev-vdW-DF2": -0.87, "r²SCAN+rVV10": -1.07, "optB88-vdW": -0.93, "RPBE": -0.06}, {"member": "D0₂₃-ZrAl₃(110)", "rev-vdW-DF2": -1.24, "r²SCAN+rVV10": -1.35, "optB88-vdW": -1.27, "RPBE": -0.62}, {"member": "HfN(100)", "rev-vdW-DF2": -1.21, "r²SCAN+rVV10": -1.36, "optB88-vdW": -1.3, "RPBE": -0.36}, {"member": "HfSi(210)", "rev-vdW-DF2": -1.54, "r²SCAN+rVV10": -1.65, "optB88-vdW": -1.59, "RPBE": -0.79}, {"member": "Ir(111)", "rev-vdW-DF2": -1.56, "r²SCAN+rVV10": -1.81, "optB88-vdW": -1.58, "RPBE": -0.54}, {"member": "IrAl(110)", "rev-vdW-DF2": -1.19, "r²SCAN+rVV10": -1.29, "optB88-vdW": -1.26, "RPBE": -0.46}, {"member": "IrSi(011)", "rev-vdW-DF2": -1.71, "r²SCAN+rVV10": -1.98, "optB88-vdW": -1.7, "RPBE": -0.9}, {"member": "MnP-type RhSi(011)", "rev-vdW-DF2": -1.6, "r²SCAN+rVV10": -1.79, "optB88-vdW": -1.62, "RPBE": -0.81}, {"member": "Mo(110)", "rev-vdW-DF2": -1.31, "r²SCAN+rVV10": -1.44, "optB88-vdW": -1.35, "RPBE": -0.48}, {"member": "Mo(111)", "rev-vdW-DF2": -1.31, "r²SCAN+rVV10": -1.45, "optB88-vdW": -1.36, "RPBE": -0.62}, {"member": "Mo(321)", "rev-vdW-DF2": -1.43, "r²SCAN+rVV10": -1.57, "optB88-vdW": -1.47, "RPBE": -0.7}, {"member": "Mo₃Si(110)", "rev-vdW-DF2": -1.23, "r²SCAN+rVV10": -1.3, "optB88-vdW": -1.26, "RPBE": -0.39}, {"member": "Mo₅Si₃(110)", "rev-vdW-DF2": -1.1, "r²SCAN+rVV10": -1.18, "optB88-vdW": -1.14, "RPBE": -0.21}, {"member": "NbSi₂(10-12)", "rev-vdW-DF2": -1.17, "r²SCAN+rVV10": -1.27, "optB88-vdW": -1.19, "RPBE": -0.48}, {"member": "Ni(111)", "rev-vdW-DF2": -1.19, "r²SCAN+rVV10": -1.32, "optB88-vdW": -1.25, "RPBE": -0.29}, {"member": "NiAl(100)", "rev-vdW-DF2": -1.41, "r²SCAN+rVV10": -1.52, "optB88-vdW": -1.45, "RPBE": -0.72}, {"member": "NiAl(110)", "rev-vdW-DF2": -1.11, "r²SCAN+rVV10": -1.22, "optB88-vdW": -1.16, "RPBE": -0.39}, {"member": "NiSi(010)", "rev-vdW-DF2": -1.45, "r²SCAN+rVV10": -1.68, "optB88-vdW": -1.45, "RPBE": -0.55}, {"member": "NiSi(111)", "rev-vdW-DF2": -1.55, "r²SCAN+rVV10": -1.77, "optB88-vdW": -1.55, "RPBE": -0.73}, {"member": "NiSi₂(111)", "rev-vdW-DF2": -1.17, "r²SCAN+rVV10": -1.34, "optB88-vdW": -1.19, "RPBE": -0.39}, {"member": "Ni₂Al₃(10-11)", "rev-vdW-DF2": -1.34, "r²SCAN+rVV10": -1.43, "optB88-vdW": -1.37, "RPBE": -0.67}, {"member": "Pt(111)", "rev-vdW-DF2": -1.51, "r²SCAN+rVV10": -1.76, "optB88-vdW": -1.53, "RPBE": -0.48}, {"member": "PtSi(011)", "rev-vdW-DF2": -1.67, "r²SCAN+rVV10": -1.93, "optB88-vdW": -1.68, "RPBE": -0.89}, {"member": "Rh(111)", "rev-vdW-DF2": -1.4, "r²SCAN+rVV10": -1.61, "optB88-vdW": -1.45, "RPBE": -0.42}, {"member": "RhAl(110)", "rev-vdW-DF2": -1.11, "r²SCAN+rVV10": -1.21, "optB88-vdW": -1.18, "RPBE": -0.36}, {"member": "Ru(0001)", "rev-vdW-DF2": -1.41, "r²SCAN+rVV10": -1.61, "optB88-vdW": -1.44, "RPBE": -0.43}, {"member": "Ru(10-11)", "rev-vdW-DF2": -1.5, "r²SCAN+rVV10": -1.69, "optB88-vdW": -1.54, "RPBE": -0.6}, {"member": "RuAl(100)", "rev-vdW-DF2": -1.14, "r²SCAN+rVV10": -1.22, "optB88-vdW": -1.18, "RPBE": -0.47}, {"member": "RuAl(110)", "rev-vdW-DF2": -1.28, "r²SCAN+rVV10": -1.41, "optB88-vdW": -1.3, "RPBE": -0.46}, {"member": "ScSi(010)", "rev-vdW-DF2": -1.18, "r²SCAN+rVV10": -1.23, "optB88-vdW": -1.24, "RPBE": -0.52}, {"member": "TaSi₂(10-12)", "rev-vdW-DF2": -1.19, "r²SCAN+rVV10": -1.3, "optB88-vdW": -1.21, "RPBE": -0.49}, {"member": "TiN(100)", "rev-vdW-DF2": -1.03, "r²SCAN+rVV10": -1.15, "optB88-vdW": -1.12, "RPBE": -0.19}, {"member": "TiSi(210)", "rev-vdW-DF2": -1.41, "r²SCAN+rVV10": -1.5, "optB88-vdW": -1.47, "RPBE": -0.64}, {"member": "Ti₅Si₃(0001)", "note": "It has no spin in r²SCAN+rVV10, which would make the slab a stronger magnet. Its energy includes rev-vdW-DF2's change with spin less the clean slab's, of -0.02 eV. It had the program's warning on its electronic state: unconfirmed state.", "rev-vdW-DF2": -1.42, "r²SCAN+rVV10": -1.53, "optB88-vdW": -1.46, "RPBE": -0.68}, {"member": "W(110)", "rev-vdW-DF2": -1.4, "r²SCAN+rVV10": -1.57, "optB88-vdW": -1.43, "RPBE": -0.56}, {"member": "ZrSi₂(021)", "rev-vdW-DF2": -1.06, "r²SCAN+rVV10": -1.2, "optB88-vdW": -1.05, "RPBE": -0.18}, {"member": "hexagonal MoSi₂(10-11)", "rev-vdW-DF2": -1.27, "r²SCAN+rVV10": -1.4, "optB88-vdW": -1.28, "RPBE": -0.43}, {"member": "tetragonal MoSi₂(110)", "rev-vdW-DF2": -1.37, "r²SCAN+rVV10": -1.43, "optB88-vdW": -1.4, "RPBE": -0.5}, {"member": "tetragonal MoSi₂(112)", "rev-vdW-DF2": -1.41, "r²SCAN+rVV10": -1.57, "optB88-vdW": -1.43, "RPBE": -0.68}, {"member": "tetragonal WSi₂(112)", "rev-vdW-DF2": -1.44, "r²SCAN+rVV10": -1.62, "optB88-vdW": -1.45, "RPBE": -0.7}, {"member": "β-Mo₂N(001)", "rev-vdW-DF2": -1.51, "r²SCAN+rVV10": -1.63, "optB88-vdW": -1.57, "RPBE": -0.55}, {"member": "γ-TiAl(110)", "rev-vdW-DF2": -1.15, "r²SCAN+rVV10": -1.26, "optB88-vdW": -1.19, "RPBE": -0.56}, {"member": "δ-Ni₂Si(100)", "rev-vdW-DF2": -1.52, "r²SCAN+rVV10": -1.7, "optB88-vdW": -1.56, "RPBE": -0.76}, {"member": "ε-TaN(10-11)", "rev-vdW-DF2": -1.92, "r²SCAN+rVV10": -2.09, "optB88-vdW": -2.0, "RPBE": -1.12}, {"member": "η₂-CuAl(001)", "rev-vdW-DF2": -1.4, "r²SCAN+rVV10": -1.52, "optB88-vdW": -1.46, "RPBE": -0.68}, {"member": "θ-CuAl₂(001)", "rev-vdW-DF2": -1.21, "r²SCAN+rVV10": -1.32, "optB88-vdW": -1.25, "RPBE": -0.56}, {"member": "θ-CuAl₂(101)", "rev-vdW-DF2": -1.13, "r²SCAN+rVV10": -1.36, "optB88-vdW": -1.16, "RPBE": -0.45}], "agreement": {"margin": 0.05, "all methods but RPBE": {"on_each_member's_sign": {"agree": 57, "disagree": 0}, "on_each_pair's_order": {"agree": 1230, "disagree": 12, "too_close_to_tell": 354}}, "all methods": {"on_each_member's_sign": {"agree": 57, "disagree": 0}, "on_each_pair's_order": {"agree": 983, "disagree": 175, "too_close_to_tell": 438}}, "r²SCAN+rVV10 against rev-vdW-DF2": {"on_each_member's_sign": {"agree": 57, "disagree": 0}, "on_each_pair's_order": {"agree": 1269, "disagree": 5, "too_close_to_tell": 322}, "mean_difference": -0.143, "mean_absolute_difference_as_percent_of_the_mean_size": 10.9, "mean_absolute_difference_in_changes_between_members_as_percent_of_their_mean_size": 27.0}, "optB88-vdW against rev-vdW-DF2": {"on_each_member's_sign": {"agree": 57, "disagree": 0}, "on_each_pair's_order": {"agree": 1295, "disagree": 0, "too_close_to_tell": 301}, "mean_difference": -0.0365, "mean_absolute_difference_as_percent_of_the_mean_size": 2.8, "mean_absolute_difference_in_changes_between_members_as_percent_of_their_mean_size": 11.0}, "RPBE against rev-vdW-DF2": {"on_each_member's_sign": {"agree": 57, "disagree": 0}, "on_each_pair's_order": {"agree": 1054, "disagree": 112, "too_close_to_tell": 430}, "mean_difference": 0.782, "mean_absolute_difference_as_percent_of_the_mean_size": 59.5, "mean_absolute_difference_in_changes_between_members_as_percent_of_their_mean_size": 51.0}}}]}